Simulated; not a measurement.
{"formula": "NaLi3TiSe4", "space_group": "P-43m", "property": "relaxed structure and formation energy", "method": {"name": "r²SCAN+rVV10", "program": "dft"}, "notes": ["A learned potential took the relaxation's first steps, and DFT finished it. No distortion of lower symmetry was looked for, except any that an order of spins or orbitals brings, so the crystal may be unstable against one.", "The hull is built from a list of measured and predicted phases of these elements, in the same method. Most of those were relaxed by a learned potential and then loosely by DFT, which in a few left the potential's cell as it was.", "In our tests the cohesive energies of 22 transition metals missed by 0.4 eV per atom on average, and a compound carries its elements' errors in proportion.", "The formation energy is relative to bcc Na, bcc Li, ω-Ti (lower in r²SCAN+rVV10 than its usual form) and trigonal Se.", "Our list of phases has no other structure of this formula, so none was compared.", "The gap in r²SCAN+rVV10 is typically 20 to 30% too narrow, by our tests."], "values": {"formation_energy_eV_per_atom": -1.34, "energy_above_hull_meV_per_atom": 41, "cohesive_energy_eV_per_atom": 3.75, "band_gap_eV": 2.46, "gap_is_direct": false, "least_direct_gap_eV": 2.67, "density_g_per_cm3": 2.95, "volume_Å3_per_atom": 25.48, "magnetic_order": "none", "dimensions_of_bonding": 3, "is_polar": false, "nearest_neighbours_Å": {"Ti–Se": 2.37, "Li–Se": 2.57, "Na–Se": 2.93}, "neighbours": {"Na": "4 Se at 2.93 Å [NaSe₄ tetrahedron]", "Li": "4 Se at 2.57 Å and 2 Ti at 3.06 Å [LiSe₄ tetrahedron, angles 98 to 116°]", "Ti": "4 Se at 2.37 Å and 6 Li at 3.06 Å [TiSe₄ tetrahedron]", "Se": "1 Ti at 2.37 Å, 3 Li at 2.57 Å and 1 Na at 2.93 Å"}, "lowest_mixture_of_other_formulas": [{"formula": "Na3LiTi2Se6", "space_group": "C2/m", "share_of_atoms": 0.444, "formation_energy_eV_per_atom": -1.359, "structure_is_from": "Alexandria"}, {"formula": "Li2Se", "space_group": "Fm-3m", "share_of_atoms": 0.333, "formation_energy_eV_per_atom": -1.42, "structure_is_from": "the Materials Project"}, {"formula": "Li2TiSe3", "space_group": "C2/m", "share_of_atoms": 0.222, "formation_energy_eV_per_atom": -1.367, "structure_is_from": "Alexandria"}], "energy_above_that_mixture_meV_per_atom": 41}, "structure": {"cell": {"a": 6.121}, "sites": [["Na", "1a", 0, 0, 0], ["Li", "3c", 0, 0.5, 0.5], ["Ti", "1b", 0.5, 0.5, 0.5], ["Se", "4e", 0.276, 0.276, 0.276]], "relaxed_in": "r²SCAN+rVV10", "before_relaxation": {"source": "a calculated one, made by putting other elements into a structure from the Materials Project or the Crystallography Open Database and relaxing it with the learned potential PET-OMat", "space_group": "P-43m", "cell": {"a": 6.202}, "sites": [["Na", "1a", 0, 0, 0], ["Li", "3c", 0, 0.5, 0.5], ["Ti", "1b", 0.5, 0.5, 0.5], ["Se", "4e", 0.2774, 0.2774, 0.2774]]}}, "notes_on_the_results": {"notes": ["Through its 4 Se, Na shares corners with 12 Li and 4 Ti. Through its 4 Se, Li shares edges with 2 Ti, and corners with 4 Na and 8 Li (Li–Se–Li 115°). Through its 4 Se, Ti shares edges with 6 Li, and corners with 4 Na.", "No moments survive from a start with parallel spins.", "The band gap is indirect, from M to Γ. The least direct gap lies at M."], "on_the_method": {"known_error": "On compounds with a large volume per atom in our tests, it missed measured formation enthalpies by 0.06 eV per atom and volumes by 1.7% on average. Its competing phases and elements may have used any of our builds. Put on one zero, their energies agreed within 0.13 meV per atom in nine of ten, but about one magnetic run in fifty ended in another state."}}, "run_times": {"relaxation_and_ground_state": ["The learned potential PET-MAD, first guess at the structure, which DFT may not use (9 atoms): 14 s on 4 vCPUs (AMD EPYC).", "r²SCAN+rVV10 single point, 2 runs (9 atoms): 12 s (256 k-points) and 14 s (54 k-points, spin-polarised) on 4 vCPUs (Intel Xeon).", "r²SCAN+rVV10 relaxation (9 atoms, 54 k-points, 5 steps): 21 s on 4 vCPUs (Intel Xeon).", "r²SCAN+rVV10 single point with band energies, 2 runs (9 atoms, 54 k-points): 6 s (bands at 10 k-points) and 11 s (bands at 19 k-points) on 4 vCPUs (Intel Xeon).", "Together these used 5.2 vCPU-minutes."]}}